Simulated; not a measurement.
{"material": "rutile TiO₂ with 2 Al for Ti and 1 O vacancy in 16 formula units, in the lowest arrangement found, as a (101) film clamped to the lattice of MoO₂", "wanted": "its permittivity, soft modes and gap, as a capacitor's dielectric", "series": ["rutile TiO₂ with 2 Al for Ti and 1 O vacancy in 16 formula units, in the lowest arrangement found, as a (hkl) film clamped to the lattice of MoO₂: the film's plane changes", "rutile TiO₂ with 2 Al for Ti and 1 O vacancy in 16 formula units, in the lowest arrangement found, as a (101) film clamped to the lattice of an electrode: the electrode changes", "rutile TiO₂ with 2 Al for Ti and 1 O vacancy in 16 formula units, in the lowest arrangement found, as a (101) film strained towards the lattice of MoO₂: the share of the misfit changes", "rutile TiO₂ with n times 2 Al for Ti and 1 O vacancy, in the lowest arrangement found, as a (101) film clamped to the lattice of MoO₂: the share changes"], "method": "Plane-wave PAW DFT in VASP 6.6.1 (a patched build, r10), at 0 K and without spin, in a neutral periodic cell, Ti₁₄Al₂O₃₁. It has a cutoff of 600 eV, mostly the GW potentials, a correction for Pulay stress, and 8 k-points, moved a quarter of a step off Γ. The learned potential PET-MAD relaxed all 44 distinct arrangements of the added and missing atoms, and the film keeps the stress-free cell's. It then searched for distortions from 33 shaken starts, and PBEsol relaxed its lowest 3 minima and went on from the lowest. The arrangements had two searches, of which the second and longer favoured symmetric ones, and replaced the first only if PBEsol put it 3 meV per formula unit lower. Each functional relaxed the atoms and the lattice itself, and went on downhill wherever a vibration at Γ was unstable, alone or with a strain, whose stiffness was taken from the learned potential. So only distortions with this cell's period were tried. The film is a bulk cell with no surfaces, which can stretch and shear out of its plane. Its strain is counted from the stress-free cell's lattice in the same functional, with the shear that its dopants' order gives it, and is positive in tension. The electrode gives only its lattice, which is relaxed in that functional without spin, in a cell that lets its Mo atoms pair. The misfit is between the two crystals' lattices, each averaged to its ideal phase's symmetry. Force constants are by central differences: along all 138 directions in PBEsol, and along the soft and polar ones (17 in r²SCAN+rVV10 and 17 in the LDA) in the others, with PBEsol's between the rest. Optical permittivities and Born charges are by perturbation theory, which VASP doesn't have for meta-GGAs. So each permittivity that is labelled r²SCAN+rVV10 has that functional's structure and forces, but PBEsol's optical part and Born charges on that structure. For fields of 1 MV/cm, the atoms are relaxed at fixed strain under the field's forces on their zero-field Born charges, with the symmetry that the field leaves. Gaps are on a finer mesh through Γ. A hybrid's is for the r²SCAN+rVV10 structure, as PBEsol's gap there plus the hybrid's change from it on a coarse mesh. The dielectric-dependent hybrid is PBE0 with its share of exact exchange set to 1 over PBEsol's mean optical permittivity there.", "definitions": "Permittivities are relative and at fixed strain, for one domain with classical ions at 0 K, and have no part from moving walls, hopping defects or carriers. a, b and c are the conventional axes of the ideal rutile structure, as this cell deforms them. Where it shears them, values along a, b and c are along the three perpendicular directions that lie nearest to them. A mean is a third of the trace. A numerical range is for every force constant being 0.1 eV/Å² stiffer or softer, and a permittivity is given as over a value where a direction that carries a dipole is too flat to resolve. The permittivity between two fields is the change in electric displacement over the change in field, each applied to the relaxed cell. An axis's soft mode is the lowest transverse vibration that gives at least a tenth of the ions' permittivity along it, or else the one that gives most. Where several give about a tenth, a slight change in the forces can change which that is. Even with no strain, a film's plane can split equal vibrations, and so their share. A negative frequency is an imaginary one. A polar distortion is one that allows a polarisation which the ions on their ideal sites wouldn't, and may be only a dopant's off-centring. Shifts are from the nearest ideal sites, less the anions' mean shift. Their polarisation has no part from the electrons, and includes that of the atoms that move around a dopant or vacancy, which isn't ferroelectricity. Space groups hold within 0.012 Å, and coordinations are Hoppe's effective ones. A cell's framework is the bonds of the cations on Ti's sites, up to 1.3 times each one's mean length. The cell counts as its phase while it keeps most of the ideal framework's bonds, gains few others, and keeps roughly its shape, so it may be tilted, distorted, or rebuilt around a dopant.", "known_errors": ["Against measurements, where the first method is judged by marks that were set beforehand. In these checks alone, a cell with any polar distortion counts as having a 1/ε of 0, since none of the measured crystals is ferroelectric.", "1/ε of rutile, anatase, SnO₂ and GeO₂ at room temperature, in r²SCAN+rVV10, PBEsol and the LDA: 7 values are off by a mean 27%, 31% and 21%, or with signs −23%, −31% and −19% (mark 20%). That misses.", "1/ε of rutile, titanates and BaZrO₃ under 50 K, in r²SCAN+rVV10, PBEsol and the LDA: 6 values are off by a mean 32%, 49% and 31%, or with signs −27%, −49% and −2.7% (mark 20%). That misses.", "1/ε between undoped oxides or their axes, in r²SCAN+rVV10, PBEsol and the LDA: 20 changes are off by 23%, 24% and 26% of their mean size (mark 50%); the sign is right in 20, 20 and 20 of 20 (mark 80%). That passes. Scored again afterwards, with each polar cell's own permittivity: 20 changes are off by 24%, 26% and 26% of their mean size; the sign is right in 20, 19 and 20 of 20.", "1/ε with doping or alloying, in rutile, perovskites and MgO, where Al in rutile has only a sign, in r²SCAN+rVV10, PBEsol and the LDA: 7 changes are off by 132%, 122% and 136% of their mean size (mark 50%); the sign is right in 8, 5 and 7 of 10 (mark 80%). That misses. Scored again afterwards, with each polar cell's own permittivity: 7 changes are off by 62%, 72% and 63% of their mean size; the sign is right in 8, 6 and 7 of 10.", "Anatase's soft mode under strain, with no measurement on strained rutile, in r²SCAN+rVV10, PBEsol and the LDA: 3 changes are off by 113%, 121% and 62% of their mean size (mark 50%); the sign is right in 3, 3 and 3 of 3 (mark 100%). That misses.", "SrTiO₃'s permittivity between ±1 MV/cm at room temperature, from a fit that is probably extrapolated, and which of two directions in rutile a field lowers more, in r²SCAN+rVV10, PBEsol and the LDA: 1 value is off by 39%, 54% and 17%, or with signs 39%, 54% and 17% (mark 30%); the sign is right in 1, 1 and 1 of 1 (mark 100%). That misses.", "Undoped oxides' soft modes at room temperature, in r²SCAN+rVV10, PBEsol and the LDA: 11 values are off by a mean 17%, 27% and 15%, or with signs −14%, −27% and −9% (mark 15%). That misses.", "Lattice constants from rutile to RuO₂, IrO₂ and SnO₂, in r²SCAN+rVV10, PBEsol and the LDA: 6 changes are off by 10%, 17% and 16% of their mean size (mark 20%); the sign is right in 6, 6 and 6 of 6 (mark 100%). That passes.", "Undoped oxides' lattice constants at room temperature, in r²SCAN+rVV10, PBEsol and the LDA: 12 values are off by a mean 0.2%, 0.3% and 1.2%, or with signs −0.2%, −0.3% and −1.2% (mark 0.5%). That passes.", "Undoped oxides' optical permittivity, which for the first method is PBEsol's on its structure, in r²SCAN+rVV10, PBEsol and the LDA: 7 values are off by a mean 15%, 16% and 15%, or with signs 15%, 16% and 15% (mark 10%). That misses.", "Undoped oxides' gaps, mostly optical ones, in HSE06, the dielectric-dependent hybrid, r²SCAN+rVV10, PBEsol and the LDA: 18 values are off by a mean 8%, 6%, 29%, 42% and 40%, or with signs −2.6%, 3.0%, −29%, −42% and −40% (mark 10%); 11 changes are off by 38%, 20%, 38%, 48% and 43% of their mean size (mark 50%); the sign is right in 10, 11, 10, 9 and 10 of 11 (mark 80%). That passes.", "Undoped rutile TiO₂ is much too soft here. Its permittivity in r²SCAN+rVV10 is about 270 along a and 440 along c, against a measured 90 and 167 at room temperature, and 115 and 251 at 4 K (Samara and Peercy). So it probably turns polar too readily with strain or dopants. In PBEsol even the stress-free crystal distorts, by its vibration at (½, ½, ¼), which the real one doesn't.", "A ferroelectric cell's permittivity is that of one frozen domain. So a dopant or strain that makes it more polar can lower it here, and yet raise it at room temperature, by bringing the Curie point nearer. No such permittivity has a check against measurements.", "A finer k-mesh moved a soft mode's force constant by up to 0.1 eV/Å² in rutile, anatase and SrTiO₃, which is about 3% of a permittivity of 100, and 30% of one of 1,000. Equivalent axes can differ by as much. Four cases were repeated whole on finer meshes, which moved their gaps by under 1%.", "In the first 63 repeats in Quantum ESPRESSO, with other potentials, PBEsol's 1/ε differed by a median 3%. Soft crystals differed more: KTaO₃'s permittivity was about 330 here and 2,500 there, and BaO's 109 and 75.", "A doped cell is one arrangement, and not an average over them. So the arrangement, and the cell's shape, can decide the sign of a change, and of a trend with the share.", "The learned potential slightly favours polar forms. Of the first 135 cells that were searched again from another seed, two ended lower, by 1 and 4 meV per formula unit. "], "doubts": ["Some of these results are doubtful; see the notes after them."], "static_permittivity_along_a_b_c": {"r²SCAN+rVV10": [112, 134, 126], "PBEsol": [136, 156, 131], "LDA": [95.8, 118, 130]}, "principal_static_permittivities": {"r²SCAN+rVV10": [29.1, 107, 237], "PBEsol": [28.5, 117, 277], "LDA": [35.8, 106, 201]}, "optical_permittivity_along_a_b_c": {"PBEsol on the r²SCAN+rVV10 structure": [5.56, 5.79, 7.32], "PBEsol": [5.52, 5.73, 7.23], "LDA": [5.66, 5.9, 7.4]}, "normal to the film": {"static_permittivity's_numerical_range": {"r²SCAN+rVV10": [100, 111], "PBEsol": [109]}, "permittivity_between_fields_of_±1_MV_per_cm": {"r²SCAN+rVV10": 152, "PBEsol": 173, "LDA": 161}, "polarisation_gained_in_each_field_uC_per_cm2": {"r²SCAN+rVV10": [8.47, 18.29], "PBEsol": [9.53, 21.0], "LDA": [8.64, 19.77]}, "energy_stored_in_each_field_J_per_cm3": {"r²SCAN+rVV10": [4.12, 7.1], "PBEsol": [4.66, 7.48], "LDA": [4.16, 8.11]}}, "soft_mode_along_a_b_c_per_cm": {"r²SCAN+rVV10": [57, 57, 94], "PBEsol": [49, 49, 49], "LDA": [64, 64, 95]}, "its_share_of_the_ions'_permittivity": {"r²SCAN+rVV10": [0.59, 0.58, 0.28], "PBEsol": [0.64, 0.66, 0.1], "LDA": [0.51, 0.5, 0.33]}, "the_cell's_lowest_and_highest_optical_vibration_per_cm": {"PBEsol": [49, 853]}, "gap_eV": {"r²SCAN+rVV10": 2.53, "PBEsol": 2.19, "LDA": 2.13, "HSE06": 3.72, "dielectric-dependent hybrid": 3.64}, "dielectric-dependent_hybrid's_share_of_exact_exchange": 0.161, "space_group": {"r²SCAN+rVV10": "P1, whose arrangement is itself polar", "PBEsol": "P1, whose arrangement is itself polar", "LDA": "P1, whose arrangement is itself polar"}, "a_b_c_A": {"r²SCAN+rVV10": [4.622, 4.848, 2.91], "PBEsol": [4.631, 4.846, 2.903], "LDA": [4.583, 4.814, 2.881]}, "angles_deg": {"r²SCAN+rVV10": [89.7, 93.0, 88.6], "PBEsol": [89.7, 92.8, 88.6], "LDA": [89.7, 93.2, 88.7]}, "volume_per_formula_unit_A3": {"r²SCAN+rVV10": 32.55, "PBEsol": 32.52, "LDA": 31.72}, "mean_polar_shift_of_Ti_along_a_b_c_A": {"r²SCAN+rVV10": [-0.007, 0.013, 0.045], "PBEsol": [-0.014, 0.018, 0.054], "LDA": [-0.003, 0.017, 0.048]}, "polarisation_of_the_ions'_shifts_by_formal_charges_uC_per_cm2": {"LDA": 9.0}, "as_a_film": {"normal_along_a_b_c": [0.54, -0.01, 0.84], "electrode's_a_c_A": {"r²SCAN+rVV10": [4.848, 2.781], "PBEsol": [4.846, 2.773], "LDA": [4.814, 2.758]}, "strain_of_a_c_that_sets_the_plane_percent": {"r²SCAN+rVV10": [6.13, -5.44], "PBEsol": [5.8, -5.44], "LDA": [6.13, -5.3]}, "mean_stress_in_the_plane_GPa": {"r²SCAN+rVV10": 11.2, "PBEsol": 9.6, "LDA": 11.7}, "energy_over_the_stress-free_cell_meV_per_formula_unit": {"r²SCAN+rVV10": 112.5, "PBEsol": 90.7, "LDA": 113.9}}, "what_explains_them_in_r²SCAN+rVV10": {"by_element": {"Al": {"mean_bond_A": 1.926, "shortest_bond_A": 1.854, "coordination": 5.8, "largest_shift_A": 0.09, "mean_PBEsol_born_charge_along_a_b_c_e": [3.81, 3.95, 3.57]}, "Ti": {"mean_bond_A": 1.937, "shortest_bond_A": 1.727, "coordination": 5.1, "largest_shift_A": 0.45, "mean_PBEsol_born_charge_along_a_b_c_e": [4.79, 5.07, 6.86]}, "O": {"largest_shift_A": 0.18, "mean_PBEsol_born_charge_along_a_b_c_e": [-2.41, -2.54, -3.33]}}, "framework's_bonds": {"ideal": 93, "lost": 0, "new": 0}, "cations_on_the_sites_beside_each_anion_vacancy": ["Ti Ti Ti"], "valence_edge": {"over_the_mean_potential_at_the_oxygen_cores_eV": 122.57, "elements'_shares": {"O": 0.96}}, "conduction_edge": {"over_the_mean_potential_at_the_oxygen_cores_eV": 125.1, "elements'_shares": {"Ti": 0.94, "O": 0.06}}}, "changes": {"from": "rutile TiO₂ with 2 Al for Ti and 1 O vacancy in 16 formula units, in the lowest arrangement found, as a (101) film at 0% biaxial strain", "1000 over the static permittivity normal to the film": {"r²SCAN+rVV10": 8.0, "PBEsol": 4.6, "LDA": 6.1, "methods_agree_on_the_sign": "yes"}, "1000 over the mean static permittivity": {"r²SCAN+rVV10": 5.3, "PBEsol": 1.3, "LDA": 3.6, "methods_agree_on_the_sign": "yes"}, "the permittivity between fields of ±1 MV/cm normal to the film": {"r²SCAN+rVV10": -35.0, "PBEsol": -62.0, "LDA": -14.0, "methods_agree_on_the_sign": "yes"}, "the gap, in eV": {"r²SCAN+rVV10": 0.22, "PBEsol": 0.18, "LDA": 0.2, "HSE06": 0.21, "dielectric-dependent hybrid": 0.34, "methods_agree_on_the_sign": "yes"}}, "r²SCAN+rVV10_structure": {"cell_A": [[4.21, 4.951, 5.922], [5.122, 4.875, -5.682], [-4.118, 4.745, -5.922]], "fractional_positions": {"Al": "0.1223 0.3660 0.0019; 0.3678 0.1255 0.0008", "Ti": "0.0165 0.0174 0.0009; 0.1206 0.8671 0.4948; 0.0020 0.4795 0.5112; 0.3710 0.6181 0.4917; 0.2442 0.2340 0.4973; 0.6327 0.3605 0.5104; 0.4914 0.9830 0.4972; 0.8812 0.1089 0.5142; 0.2811 0.7638 0.0031; 0.6296 0.9190 0.9966; 0.4644 0.4696 0.9974; 0.9123 0.6294 0.0009; 0.7628 0.2750 0.0027; 0.7436 0.7343 0.4995", "O": "0.0938 0.1006 0.4931; 0.2137 0.2766 0.6954; 0.4651 0.0279 0.6965; 0.0283 0.4771 0.3001; 0.1062 0.5899 0.9919; 0.2777 0.2232 0.3022; 0.1543 0.1510 0.0068; 0.3303 0.3398 0.9905; 0.5836 0.1163 0.9900; 0.0365 0.9727 0.8088; 0.2893 0.7208 0.8086; 0.1559 0.6530 0.5076; 0.3406 0.8522 0.4901; 0.5328 0.4792 0.8095; 0.2193 0.7773 0.1926; 0.4069 0.4054 0.5049; 0.5940 0.6009 0.4944; 0.7844 0.2243 0.8090; 0.4771 0.5320 0.1882; 0.6581 0.1544 0.5099; 0.8473 0.3490 0.4969; 0.7096 0.2838 0.1904; 0.9645 0.0287 0.1938; 0.7116 0.7725 0.7001; 0.9627 0.5254 0.6940; 0.5276 0.9751 0.3029; 0.4077 0.9101 0.0049; 0.7737 0.7302 0.2973; 0.8343 0.8412 0.9899; 0.9101 0.4032 0.0081; 0.9071 0.9027 0.5110"}}, "notes_on_the_results": {"doubts": ["The dopants have one of several orientations to the film, the same at every strain. In the stress-free cell, PBEsol's permittivity is 254 normal to this plane, and 218 to 254 over the planes that are equivalent without dopants or distortions.", "In r²SCAN+rVV10, PBEsol and the LDA a field of 1 MV/cm seems to switch the cell to another polarisation or form, which may even lie slightly lower, so the permittivity between the fields includes that jump, and may not be reversible.", "In r²SCAN+rVV10, PBEsol and the LDA the cell is polar, so its permittivity may be a frozen ferroelectric's, and far from that at room temperature."]}, "run_times": ["a search with the learned potential PET-MAD, 3 runs (12 to 47 atoms): 35 to 302 s each on 16 vCPUs (AMD EPYC, Intel Xeon).", "a search with the learned potential PET-MAD (47 atoms): 489 s on 32 vCPUs (AMD EPYC).", "PBEsol relaxation in VASP, 9 runs (47 atoms): 325 to 1,021 s each on 32 vCPUs (AMD EPYC, Intel Xeon).", "PBEsol forces on displaced atoms in VASP, 36 runs (47 atoms): 895 to 2,863 s each on 32 vCPUs (AMD EPYC, Intel Xeon).", "PBEsol relaxation in VASP (12 atoms): 153 s on 16 vCPUs (AMD EPYC).", "r²SCAN+rVV10 relaxation in VASP, 4 runs (47 atoms): 1,009 to 1,825 s each on 32 vCPUs (AMD EPYC).", "PBEsol permittivity and Born charges by perturbation theory in VASP, 3 runs (47 atoms): 1,911 to 4,740 s each on 32 vCPUs (AMD EPYC).", "r²SCAN+rVV10 forces on displaced atoms in VASP, 16 runs (47 atoms): 797 to 1,734 s each on 32 vCPUs (AMD EPYC, Intel Xeon).", "r²SCAN+rVV10 relaxation in VASP (12 atoms): 631 s on 16 vCPUs (AMD EPYC).", "r²SCAN+rVV10 relaxation under constant forces in VASP, 7 runs (47 atoms): 1,618 to 2,614 s each on 32 vCPUs (AMD EPYC, Intel Xeon).", "r²SCAN+rVV10 levels on a fine mesh in VASP (47 atoms): 1,004 s on 32 vCPUs (AMD EPYC).", "PBEsol relaxation under constant forces in VASP, 3 runs (47 atoms): 935 to 1,304 s each on 32 vCPUs (AMD EPYC).", "PBEsol levels on a fine mesh in VASP, 3 runs (47 atoms): 510 to 1,064 s each on 32 vCPUs (AMD EPYC, Intel Xeon).", "LDA relaxation in VASP, 2 runs (47 atoms): 519 to 993 s each on 32 vCPUs (AMD EPYC, Intel Xeon).", "LDA forces on displaced atoms in VASP, 7 runs (47 atoms): 435 to 1,418 s each on 32 vCPUs (AMD EPYC, Intel Xeon).", "LDA relaxation in VASP (12 atoms): 377 s on 16 vCPUs (AMD EPYC).", "LDA permittivity and Born charges by perturbation theory in VASP (47 atoms): 3,189 s on 32 vCPUs (Intel Xeon).", "LDA relaxation under constant forces in VASP, 3 runs (47 atoms): 785 to 1,293 s each on 32 vCPUs (AMD EPYC).", "LDA levels on a fine mesh in VASP (47 atoms): 912 s on 32 vCPUs (AMD EPYC).", "HSE06 single point in VASP, 2 runs (47 atoms): 1,255 to 1,633 s each on 32 vCPUs (AMD EPYC, Intel Xeon).", "dielectric-dependent hybrid single point in VASP (47 atoms): 1,462 s on 32 vCPUs (AMD EPYC)."]}